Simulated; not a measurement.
{"formula": "BaMg2V2O8", "space_group": "I4_1/acd", "property": "lattice thermal conductivity", "of": {"temperature_K": 600}, "method": {"name": "the phonons' Boltzmann equation with three-phonon, four-phonon and isotope scattering, and wave-like tunnelling between branches, on forces from r²SCAN", "program": "The DFT code, phono3py 4.13 and FourPhonon 1.3, with our own scripts for the force constants", "known_error": "In our test of r²SCAN near 300 K on 7 crystals with such strongly damped phonons, it was typically a factor of 1.4 from the measured value, and mostly too low."}, "notes": ["The conductivity is a mean over directions, for the perfect lattice as it is at 0 K, whether or not that survives to this temperature.", "The force constants were fitted to the forces in 28 randomly displaced supercells, with Born charges found by perturbation theory with r²SCAN.", "The strongest bonds set the cubic forces' share, which says little of a loosely held atom.", "The carriers' medians are weighted by the heat that each mode carries, and that of the free path needn't be the product of the other two. These medians follow whichever modes still carry the heat, so more scattering can raise them.", "Branches are counted from the lowest at each wavevector.", "The phonons' mesh has 90 wavevectors, and a listed mode's share of the heat is that of all its equivalent wavevectors together. The modes nearest Γ also stand for the longer waves that the mesh misses, so their shares, and those of the lowest frequencies, depend on the mesh.", "Tunnelling between branches is in the conductivity, and is left out of the shares of the heat and of the medians.", "The grains' walls are taken to scatter every phonon. The values by axis within one grain have the bulk crystal's tunnelling.", "An element's sites are numbered in the order in which the structure lists them.", "Wavevectors q are in the reciprocal axes of the conventional cell.", "The remaining notes are on the crystal's structure and ground state.", "In our tests on thirteen oxides of pentavalent V, the gap in r²SCAN was from 13% narrower than the measured one to 30% wider, and more often wider."], "caution": "Some of these results are doubtful; see the notes after them.", "structure": {"origin_choice": 2, "cell": {"a": 12.41, "c": 8.459}, "sites": [["Ba", "8a", 0, 0.25, 0.375], ["Mg", "16f", 0.168, 0.418, 0.125], ["V", "16e", 0.0809, 0, 0.25], ["O", "32g", 0.0017, 0.087, 0.654], ["O", "32g", 0.1588, 0.073, 0.3825]], "relaxed_in": "r²SCAN", "starting_structure": "a measured one from the Crystallography Open Database"}, "values": {"conductivity_W_per_m_K": 2.0, "conductivity_by_axis_W_per_m_K": {"a": 1.6, "b": 1.6, "c": 2.6}, "isotopically_pure_conductivity_W_per_m_K": 2.0, "conductivity_in_100_nm_grains_W_per_m_K": 1.8, "conductivity_by_axis_within_one_100_nm_grain_W_per_m_K": {"a": 1.5, "b": 1.5, "c": 2.3}, "frequency_below_which_heat_is_carried_in_100_nm_grains_cm-1": {"50%": 63, "90%": 311}, "percent_of_heat_by_the_lowest_three_branches_in_100_nm_grains": 52, "lattice_thermal_diffusivity_mm2_per_s": 0.65, "isochoric_heat_capacity_MJ_per_m3_K": 3.01, "heat_carriers": {"median_free_path_nm": 8.2, "median_speed_km_per_s": 2.4, "median_lifetime_ps": 3.4, "percent_of_heat_capacity_that_carries_half_the_heat": 0.56}, "frequency_below_which_heat_is_carried_cm-1": {"50%": 55, "90%": 282}, "percent_of_heat_by_frequency_cm-1": {"0 to 50": 42, "50 to 100": 29, "100 to 150": 8, "150 to 200": 5, "200 to 250": 4, "250 to 300": 2, "300 to 350": 2, "350 to 400": 2, "over 400": 4}, "percent_of_heat_by_branch": {"1": 23, "2": 26, "3": 11, "4": 3, "5": 3, "6": 1, "7 to 156": 34}, "modes_that_carry_the_most_heat": [{"branch": 2, "at": "q = (1/3, 0, 1/5)", "equivalent_wavevectors": 8, "frequency_cm-1": 42, "speed_km_per_s": 3.3, "lifetime_ps": 8.4, "percent_of_heat": 7.3}, {"branch": 1, "at": "q = (1/3, 0, 0)", "equivalent_wavevectors": 4, "frequency_cm-1": 31, "speed_km_per_s": 3.4, "lifetime_ps": 11, "percent_of_heat": 6.5}, {"branch": 2, "at": "q = (0, 0, 1/5)", "equivalent_wavevectors": 2, "frequency_cm-1": 29, "speed_km_per_s": 3.5, "lifetime_ps": 21, "percent_of_heat": 5.5}, {"branch": 1, "at": "q = (0, 0, 1/5)", "equivalent_wavevectors": 2, "frequency_cm-1": 29, "speed_km_per_s": 3.5, "lifetime_ps": 21, "percent_of_heat": 5.5}, {"branch": 2, "at": "q = (1/3, 0, 0)", "equivalent_wavevectors": 4, "frequency_cm-1": 32, "speed_km_per_s": 2.9, "lifetime_ps": 12, "percent_of_heat": 5.2}, {"branch": 3, "at": "q = (0, 0, 1/5)", "equivalent_wavevectors": 2, "frequency_cm-1": 43, "speed_km_per_s": 4.4, "lifetime_ps": 9.9, "percent_of_heat": 4.2}, {"branch": 1, "at": "q = (1/3, 0, 1/5)", "equivalent_wavevectors": 8, "frequency_cm-1": 38, "speed_km_per_s": 2.7, "lifetime_ps": 6.1, "percent_of_heat": 3.7}, {"branch": 3, "at": "q = (1/3, 0, 0)", "equivalent_wavevectors": 4, "frequency_cm-1": 50, "speed_km_per_s": 4.1, "lifetime_ps": 3.6, "percent_of_heat": 3.2}], "heat_capacity_weighted_anharmonic_linewidth_percent_of_frequency": 4.0, "cubic_forces_at_classical_thermal_displacements_percent_of_harmonic": 21, "four_phonon_percent_of_heat_carrying_phonons_scattering": 10, "tunnelling_percent_of_conductivity": 45}, "ground_state": {"method": "r²SCAN", "program": "dft", "energy_above_hull_meV_per_atom": 0, "magnetic_order": "none"}, "notes_on_the_results": {"notes": ["The conductivity would be 6% higher without four-phonon scattering, and unchanged in the relaxation-time approximation.", "Our own correction for the longest sound waves, which phono3py's mesh samples poorly, gives 10% of the conductivity.", "Tunnelling isn't calculated again for the mean values without four-phonon scattering, with one isotope of each element and in grains, but is held at 0.87 W/(m K).", "By the fitted force constants, the lowest optical mode at Γ is 43 cm⁻¹, with 44% of its kinetic energy on Ba, 27% on O (19% on O1) and 27% on V; and the lowest mode of the waves that double the cell, at q = (1/2, 1/2, 0), is 43 cm⁻¹, with 68% of its kinetic energy on Ba, 16% on O (10% on O1) and 12% on V.", "At 600 K its phonons are strongly damped. Heat then also shifts their frequencies, which is left out, and can change the value by a third or more.", "A separate calculation of its harmonic spectrum, by frozen waves, found no imaginary mode at its own wavevectors."]}, "run_times": {"this_property": ["Drawing of randomly displaced supercells: 6 s on 4 vCPUs (AMD EPYC).", "r²SCAN single point, 32 runs: from 19 s (156 atoms, 2 k-points) to 3.1 min (260 atoms, 4 k-points) on 16 vCPUs (AMD EPYC), summing to 28 min.", "r²SCAN DFPT permittivity and Born charges with their ground state (52 atoms, 3×3×3 k-mesh, further k-points of its own for the field's response): 35 s on 16 vCPUs (AMD EPYC).", "phono3py and FourPhonon, phonon Boltzmann transport with three-phonon scattering and randomly sampled four-phonon processes, after a fit of force constants to given forces (52 atoms, 90 three-phonon q-points): 7.5 min on 16 vCPUs (AMD EPYC).", "Together these used 9.6 vCPU-hours."]}}